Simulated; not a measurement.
{"formula": "CaZrF6", "space_group": "Fm-3m", "property": "band gap", "method": {"name": "HSE06, without phonons or spin–orbit coupling, but for the values that name the coupling", "program": "dft"}, "caution": "The crystal's structure or ground state is in some doubt; see the notes after the results.", "structure": {"cell": {"a": 8.533}, "sites": [["Ca", "4a", 0, 0, 0], ["Zr", "4b", 0.5, 0.5, 0.5], ["F", "24e", 0.2639, 0, 0]], "relaxed_in": "r²SCAN", "starting_structure": "a calculated one from the Materials Project"}, "values": {"band_gap_eV": 9.26, "gap_type": "direct", "valence_top_at": "Γ", "conduction_bottom_at": "Γ", "least_direct_gap_eV": 9.26, "band_gap_with_spin_orbit_eV": 9.22}, "ground_state": {"method": "r²SCAN", "program": "dft", "energy_above_hull_meV_per_atom": 38, "band_gap_eV": 7.7, "magnetic_order": "none"}, "notes_on_the_results": {"notes": ["The gap with spin–orbit coupling is HSE06's, less the 0.04 eV that the coupling takes from the gap in r²SCAN on this structure.", "The remaining notes are on the crystal's structure and ground state.", "The crystal lies 38 meV per atom above another structure of this formula, one from our own calculations in space group P2_1/m."], "on_the_method": {"known_error": "In our tests on 19 halides to which it gave over 6 eV, HSE06 was 2 eV narrower than the measured gap on average."}}, "run_times": {"this_property": ["HSE06 single point with band energies (8 atoms, 3×3×3 k-mesh, bands at 3 k-points): 6 s on 16 vCPUs (AMD EPYC).", "r²SCAN+SOC single point with band energies (8 atoms, 4×4×4 k-mesh, with a search for the band edges over many further k-points): 5 s on 16 vCPUs (AMD EPYC).", "Together these used 2.9 vCPU-minutes.", "Of these, the runs added for a study of the band edges with spin–orbit coupling (methods run: r²SCAN+SOC) used 80 vCPU-seconds.", "A calculation may also rest on runs that weren't added for it."]}}